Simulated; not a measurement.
{"material": "amorphous Lu₀.₉Al₀.₁O₁.₅ on GaP", "family": "amorphous insulators on silicon, germanium and other cubic channels", "design": {"channel": "GaP", "host": "Lu", "guest": "Al", "share": 0.1, "nitrogen": 0}, "what": "one cell of amorphous Lu₀.₉Al₀.₁O₁.₅", "formula": "Al4Lu36O60", "method": "Quenched from the melt with the learned potential PET-MAD, which also gave the vibrations, and relaxed with its cell in r²SCAN (our DFT code). The gap with vibrations is from one snapshot, so its difference from the gap at rest is noisy. A gap is at Γ. It passes over one filled level for every 20 anions, and up to as many empty ones that are spread over fewer than ten atoms. The optical permittivity is from r²SCAN in VASP.", "check_against_measurements": {"summary": "This method failed its check, against internal photoemission from one group on 12 channels and photoemission from seven groups on silicon. Between channels, a change in the insulator's conduction edge over the channel's valence edge was 0.68 eV off (root mean square), where 0.5 was allowed and predicting no change gives 0.70. A change of insulator was 0.69 eV off for electrons, against 0.64, and 0.87 for holes, against 0.92. Without silica, both were about twice as far off as predicting no change. Against internal photoemission, the conduction edges of insulators other than silica lay 0.5 eV too low on silicon, on average, and 0.5 eV too high on germanium. Barriers for holes were 0.7 eV too high on average, and Al₂O₃'s and HfO₂'s on silicon 0.9 to 2.3 eV too high. Nine of the alloy channels weren't compared, SiGe among them. The channel's gap, which the barrier for electrons subtracts, is unchecked, as are the density, the permittivity and the bonds.", "properties": {}}, "caveats": ["By our own rule, a cell is partly crystallised if its cations' strongest Bragg peak is over half a perfect crystal's. Glassy ones have 0.15 to 0.4 of it, and some lie between.", "The hybrid's gaps of these glasses can miss those of real films by about 2 eV either way. Silica's is 9.9 eV against a measured 8.9 (Afanas'ev and Stesmans, 2000)."], "quench_ps": 15.0, "partly_crystallised": false, "density_g_cm3": 8.912, "optical_permittivity_zz": 3.634, "gap_ev": {"r2scan": 3.865, "hse06": 5.049, "dielectric_dependent_pbe0": 6.018, "dielectric_dependent_pbe0_with_vibrations": 5.826}, "cations": {"Al": {"anions_around": 4.0, "median_bond_angstrom": 1.776}, "Lu": {"anions_around": 6.278, "median_bond_angstrom": 2.232}}, "largest_force_left_ev_angstrom": 0.03, "structure_from_learned_potential": {"lattice_angstrom": [[11.117, 0.0, 0.0], [0.0, 11.117, 0.0], [0.0, 0.0, 11.117]], "sites_fractional": [["Al", 0.7555, 0.5785, 0.5611], ["Lu", 0.839, 0.5815, 0.8437], ["Al", 0.6839, 0.3281, 0.9936], ["Lu", 0.8174, 0.0921, 0.0271], ["Lu", 0.1888, 0.4127, 0.2853], ["O", 0.3961, 0.5746, 0.1169], ["O", 0.3815, 0.1267, 0.5139], ["Lu", 0.791, 0.8071, 0.1303], ["O", 0.0662, 0.3714, 0.4447], ["O", 0.8368, 0.0583, 0.8413], ["O", 0.8555, 0.4237, 0.2692], ["O", 0.2193, 0.0366, 0.1384], ["O", 0.7481, 0.7111, 0.4747], ["Lu", 0.475, 0.2692, 0.172], ["O", 0.9398, 0.9312, 0.0577], ["O", 0.6977, 0.4613, 0.9048], ["O", 0.7041, 0.4641, 0.4704], ["O", 0.4074, 0.5039, 0.8755], ["Lu", 0.2704, 0.8787, 0.031], ["O", 0.8294, 0.2891, 0.0427], ["Lu", 0.032, 0.3196, 0.8041], ["O", 0.1364, 0.1208, 0.6479], ["Al", 0.1334, 0.0465, 0.7866], ["O", 0.2065, 0.7165, 0.9345], ["Lu", 0.3185, 0.0187, 0.3542], ["O", 0.4263, 0.8603, 0.3604], ["Lu", 0.2501, 0.5387, 0.0055], ["Lu", 0.9066, 0.8769, 0.8713], ["O", 0.1462, 0.1108, 0.3906], ["O", 0.5441, 0.0129, 0.7945], ["O", 0.2598, 0.948, 0.8186], ["O", 0.1113, 0.539, 0.156], ["O", 0.7897, 0.7303, 0.9513], ["Lu", 0.2088, 0.2461, 0.521], ["O", 0.8933, 0.6804, 0.2317], ["Lu", 0.4708, 0.6236, 0.7225], ["Lu", 0.5843, 0.8205, 0.4614], ["Lu", 0.0494, 0.0655, 0.2212], ["O", 0.6352, 0.6654, 0.1709], ["O", 0.6443, 0.9934, 0.504], ["Lu", 0.4895, 0.4505, 0.4518], ["O", 0.3747, 0.186, 0.7727], ["O", 0.8861, 0.972, 0.5548], ["O", 0.0779, 0.2679, 0.1617], ["O", 0.6918, 0.9427, 0.0236], ["Lu", 0.311, 0.7391, 0.4899], ["Lu", 0.5553, 0.5643, 0.0109], ["Lu", 0.1611, 0.7659, 0.7566], ["O", 0.1622, 0.3835, 0.6678], ["O", 0.2737, 0.633, 0.6543], ["Lu", 0.8131, 0.0041, 0.378], ["O", 0.684, 0.9002, 0.2752], ["O", 0.0839, 0.7613, 0.5518], ["Lu", 0.8992, 0.7799, 0.6035], ["O", 0.467, 0.7996, 0.6181], ["O", 0.7601, 0.8528, 0.7307], ["O", 0.608, 0.3989, 0.1127], ["O", 0.4499, 0.8589, 0.0785], ["O", 0.4845, 0.437, 0.6452], ["Lu", 0.3851, 0.0036, 0.6685], ["Lu", 0.7506, 0.5819, 0.2997], ["Lu", 0.7421, 0.0485, 0.6754], ["O", 0.9722, 0.7052, 0.7716], ["O", 0.2015, 0.3677, 0.9128], ["O", 0.3059, 0.3447, 0.1479], ["O", 0.69, 0.5793, 0.6999], ["Lu", 0.6256, 0.8545, 0.8695], ["Lu", 0.083, 0.7078, 0.2651], ["Lu", 0.8779, 0.3532, 0.4917], ["Lu", 0.3301, 0.3705, 0.7661], ["O", 0.635, 0.2065, 0.6308], ["O", 0.0421, 0.9239, 0.7431], ["O", 0.1868, 0.6019, 0.3909], ["O", 0.6099, 0.2501, 0.8769], ["O", 0.6457, 0.1671, 0.1111], ["O", 0.9134, 0.5606, 0.5594], ["O", 0.9993, 0.9155, 0.3386], ["O", 0.7815, 0.1969, 0.4221], ["O", 0.2417, 0.7854, 0.1999], ["Lu", 0.2246, 0.2106, 0.0324], ["Lu", 0.5651, 0.1645, 0.4614], ["Al", 0.4912, 0.1451, 0.8731], ["Lu", 0.1081, 0.5418, 0.5554], ["O", 0.4217, 0.1422, 0.0167], ["O", 0.4694, 0.1056, 0.2831], ["O", 0.0897, 0.1497, 0.8958], ["O", 0.8633, 0.3394, 0.6861], ["O", 0.5708, 0.3167, 0.338], ["O", 0.9699, 0.4628, 0.9155], ["Lu", 0.4363, 0.723, 0.2199], ["Lu", 0.6623, 0.3664, 0.7241], ["O", 0.8623, 0.1085, 0.2205], ["Lu", 0.7468, 0.2694, 0.2439], ["Lu", 0.9676, 0.4134, 0.1025], ["Lu", 0.5585, 0.9962, 0.1526], ["Lu", 0.0788, 0.9709, 0.5213], ["O", 0.5281, 0.7029, 0.8792], ["O", 0.3204, 0.3718, 0.4211], ["O", 0.4764, 0.6357, 0.4094], ["O", 0.2643, 0.9198, 0.5298]]}, "structure_after_r2scan": {"lattice_angstrom": [[11.181, 0.435, -0.079], [0.435, 11.107, -0.136], [-0.079, -0.136, 11.072]], "sites_fractional": [["Al", 0.7463, 0.5786, 0.5599], ["Lu", 0.841, 0.5737, 0.8269], ["Al", 0.6834, 0.3445, 0.9909], ["Lu", 0.8066, 0.0922, 0.017], ["Lu", 0.1971, 0.4052, 0.2912], ["O", 0.3839, 0.6161, 0.1213], ["O", 0.3709, 0.0911, 0.5185], ["Lu", 0.793, 0.8055, 0.1103], ["O", 0.0739, 0.3644, 0.4428], ["O", 0.8337, 0.0605, 0.8275], ["O", 0.8591, 0.4248, 0.2706], ["O", 0.2184, 0.0179, 0.1151], ["O", 0.7387, 0.7083, 0.4687], ["Lu", 0.4805, 0.2761, 0.1716], ["O", 0.9232, 0.9199, 0.038], ["O", 0.6917, 0.4749, 0.9017], ["O", 0.7032, 0.4609, 0.471], ["O", 0.4059, 0.5125, 0.8864], ["Lu", 0.3041, 0.8603, 0.0056], ["O", 0.8268, 0.2937, 0.0425], ["Lu", 0.0398, 0.3249, 0.8036], ["O", 0.1365, 0.112, 0.6493], ["Al", 0.1234, 0.045, 0.7916], ["O", 0.2034, 0.7177, 0.9372], ["Lu", 0.3244, 0.9849, 0.3086], ["O", 0.4416, 0.8573, 0.4072], ["Lu", 0.2459, 0.5363, 0.021], ["Lu", 0.896, 0.8744, 0.8533], ["O", 0.159, 0.0887, 0.3833], ["O", 0.549, 0.0231, 0.7793], ["O", 0.2585, 0.9566, 0.84], ["O", 0.1083, 0.5376, 0.1649], ["O", 0.7797, 0.7293, 0.9247], ["Lu", 0.2147, 0.2254, 0.5191], ["O", 0.8918, 0.6878, 0.2351], ["Lu", 0.4577, 0.6279, 0.7378], ["Lu", 0.591, 0.8331, 0.5175], ["Lu", 0.0582, 0.0667, 0.2134], ["O", 0.6351, 0.6702, 0.1719], ["O", 0.6525, 0.0012, 0.4861], ["Lu", 0.4975, 0.439, 0.4627], ["O", 0.3737, 0.1968, 0.7723], ["O", 0.8947, 0.9664, 0.5445], ["O", 0.0945, 0.264, 0.1637], ["O", 0.6772, 0.9442, 0.9922], ["Lu", 0.3006, 0.7275, 0.4811], ["Lu", 0.5435, 0.5803, 0.0154], ["Lu", 0.163, 0.765, 0.755], ["O", 0.1635, 0.3784, 0.6656], ["O", 0.2722, 0.621, 0.6561], ["Lu", 0.8224, 0.0066, 0.3621], ["O", 0.7028, 0.9196, 0.2433], ["O", 0.0704, 0.7487, 0.5039], ["Lu", 0.8971, 0.7727, 0.5819], ["O", 0.484, 0.8103, 0.6695], ["O", 0.7504, 0.8569, 0.6963], ["O", 0.5977, 0.4105, 0.1102], ["O", 0.4282, 0.8812, 0.1517], ["O", 0.4852, 0.4444, 0.656], ["Lu", 0.3713, 0.9956, 0.6831], ["Lu", 0.758, 0.5917, 0.3], ["Lu", 0.7444, 0.0584, 0.658], ["O", 0.9778, 0.6983, 0.7501], ["O", 0.2038, 0.3715, 0.9119], ["O", 0.31, 0.3601, 0.1362], ["O", 0.6757, 0.5931, 0.6968], ["Lu", 0.6172, 0.8458, 0.837], ["Lu", 0.0775, 0.7149, 0.2957], ["Lu", 0.8865, 0.3534, 0.4913], ["Lu", 0.3294, 0.3824, 0.7655], ["O", 0.6304, 0.2196, 0.6116], ["O", 0.0414, 0.9228, 0.7494], ["O", 0.196, 0.5746, 0.397], ["O", 0.6135, 0.2576, 0.8756], ["O", 0.6486, 0.1725, 0.1158], ["O", 0.9061, 0.5599, 0.5553], ["O", 0.002, 0.9171, 0.3236], ["O", 0.8181, 0.1974, 0.4208], ["O", 0.2449, 0.7996, 0.3037], ["Lu", 0.2342, 0.2069, 0.0249], ["Lu", 0.5308, 0.1547, 0.4547], ["Al", 0.4993, 0.1541, 0.8656], ["Lu", 0.1068, 0.5337, 0.5555], ["O", 0.4324, 0.1424, 0.0104], ["O", 0.456, 0.1089, 0.2731], ["O", 0.0872, 0.1602, 0.8969], ["O", 0.8637, 0.358, 0.6912], ["O", 0.5782, 0.3035, 0.3392], ["O", 0.9669, 0.4638, 0.9226], ["Lu", 0.4587, 0.7222, 0.2538], ["Lu", 0.6626, 0.3687, 0.7215], ["O", 0.8726, 0.1123, 0.2046], ["Lu", 0.754, 0.2719, 0.2475], ["Lu", 0.9707, 0.4088, 0.1079], ["Lu", 0.5621, 0.0049, 0.1369], ["Lu", 0.085, 0.9611, 0.5125], ["O", 0.4835, 0.7412, 0.907], ["O", 0.34, 0.3382, 0.4269], ["O", 0.4706, 0.6213, 0.4255], ["O", 0.2437, 0.8744, 0.6005]]}, "run_times": ["r²SCAN and HSE06 on the channel's crystal in our DFT code (8 atoms): 15 s on 16 vCPUs (AMD EPYC).", "melt, quench and vibrations of the glass with PET-MAD, 6 runs (100 atoms): 1,459 to 2,030 s each on 4 vCPUs (AMD EPYC, Intel Xeon).", "r²SCAN relaxation of the glass in our DFT code, 6 runs (100 atoms): 178 to 624 s each on 16 vCPUs (AMD EPYC, Intel Xeon).", "levels of the glass in our DFT code, once with HSE06 and twice with dielectric-dependent PBE0, 6 runs (100 atoms): 453 to 827 s each on 16 vCPUs (AMD EPYC, Intel Xeon).", "melt and quench of the insulator on the channel with PET-MAD, 10 runs (220 atoms): 677 to 1,339 s each on 16 vCPUs (AMD EPYC, Intel Xeon).", "r²SCAN relaxation of the stack in our DFT code, 10 runs (220 atoms): 313 to 655 s each on 16 vCPUs (AMD EPYC, Intel Xeon)."]}